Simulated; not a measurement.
{"step": "Si• + H₂S → Si–SH + H", "site": "a dangling bond on Si, backed by two N and one O", "place": "4.1 Å into the amorphous Si₄O₅N₂ from interface 1, Si(001) under Si₄O₅N₂", "stack": "Si₄O₅N₂ on Si(001)", "series": ["a molecule that passivates one dangling bond and frees an H atom (at H148, a dangling bond on Si, backed by two N and one O) in a stack of Si₄O₅N₂ on Si(001), by the molecule", "the step X• + H₂S → X–SH + H (X is the site's own atom), at the dangling bonds in a stack of Si₄O₅N₂ on Si(001)"], "model": "The clean cell has 236 atoms and is 11.5 × 11.5 Å in the plane. It repeats 18 Å of Si and 11 Å of amorphous Si₄O₅N₂, with no vacuum. In the plane the Si has r²SCAN's lattice constant (a = 5.444 Å). The film is one small, fully bonded network of about 2.4 g/cm³, which stands in for the glass. The channel's atoms with one, two and three bonds to O or N number 4, 4 and 1 at interface 1, and 4, 5 and 3 at interface 2. The cell is one of 48 networks that were annealed by switching bonds under a model of springs, with six H atoms on chosen sorts of site. The learned potential PET-MAD relaxed the lowest, and r²SCAN chose among eight for a low energy, a clean gap, a small field in the channel and a usual density. The cell was aged until 47 anneals and pushes with PET-MAD proposed nothing that r²SCAN put 0.01 eV lower. r²SCAN then relaxed its atoms and its period. A real interface has many local structures, and this is only one.", "method": "Plane-wave PAW DFT in our DFT code, with waves that fade out about a cutoff of 510 eV and end at 561, the one k-point (¼, ¼, ¼) and 0.01 eV of Gaussian smearing. A model of springs sketched routes for this step, with its possible partners and the sides from which they meet. PET-MAD and another learned potential followed those, and proposed 8 routes. The meta-GGA r²SCAN took a single point at each one's top, and relaxed the ends of each, with all atoms free in a fixed lattice. It ran a climbing-image nudged elastic band of five inner images on 2 of them, and the one with about the lowest top is given, with a preference for the named bonds and for low ends. The screened hybrid HSE06 then relaxed that route's ends and band again. The values in the double range-separated hybrid HISS and the long-range corrected hybrid LC-ωPBE are single points on HSE06's structures. The values in r²SCAN+rVV10 and the GGA RPBE are single points on r²SCAN's structures. The periodic images of each stage's fitted dipole are removed by this study's own model of layered dielectrics. Every functional's start, top and end were solved with a search for lower electronic states. This is one step at one site of one model, and another mechanism can be lower. The energies have no vibrations, tunnelling or temperature.", "known_errors": "Against 10 measured activation energies of H₂'s reaction with dangling bonds and of the H's loss, with zero-point terms, HSE06 was 0.35 eV off on average (16% of their size). That missed our marks, but beat predicting no change between like cases. The others' mean misses were: HISS 0.36 eV (17%), r²SCAN 0.39 eV (18%). At the Si and Ge of a channel, its barriers counted from H₂ in the gas were on average 0.33 eV too low (21%), and its energies to free an H atom 0.48 eV too high (18%). Some of the measured barriers count from H₂ dissolved in the oxide, which could move that first error by 0.1 eV (6%) either way. Those are all in Si, SiGe, SiC or SiO₂, and no other material's, passivant's or step's energy was checked. In 162 cases drawn at random, a wider search from another seed found a top over 0.1 eV lower in r²SCAN for 11, by up to 1.05 eV (65% of its barrier). In 124 cases, VASP's r²SCAN barrier on the same structures differed by 0.01 eV on average (0.9%). A site alone was relaxed once from the clean stack's structure, with no search for lower forms. ", "notes": ["In HSE06 the program warned that an end may lie above its minimum, which would make the barrier from it too low.", "In HSE06 the end lies under 0.03 eV below the top, and so is hardly a minimum.", "In r²SCAN the end reacted as it relaxed, so it was relaxed again with S237–H239 held apart, at about a learned potential's distance. It is no minimum, and energies that count from it depend on that distance.", "In r²SCAN the program warned that the band's barrier is doubtful.", "In r²SCAN no point of the path is higher than its end, which stands for the top."], "conventions": "The reaction energy is the end's less the start's. Each is this route's own local minimum, with the reactants or the products side by side, and their lowest form can lie well under it. Atoms keep their numbers in the clean stack, but for added ones and the site's own H, which follow those, and z runs across the layers. Each near atom is given in one periodic image, so a bond may cross the cell's edge. An IAO charge is an atom's charge in our DFT code's intrinsic atomic orbitals.", "bonds_in_HSE06": {"broken": ["S237–H239"], "formed": ["Si147–S237"]}, "barrier_eV": {"HSE06": 1.81, "HISS": 1.89}, "reverse_barrier_eV": {"HSE06": 0.01, "HISS": 0.05}, "reaction_energy_eV": {"HSE06": 1.8, "HISS": 1.84}, "agreement_of_the_functionals": {"spread_of_the_barrier": "0.23 eV, or 13% of HSE06's barrier", "all_give_the_reaction_energy_one_sign": true}, "paths": {"HSE06": {"distance_along_it_angstrom": [0.0, 1.8, 4.15, 5.95, 7.37, 9.22, 9.62], "uncorrected_energy_eV": [0.0, 0.0, 0.19, 0.08, 0.95, 1.81, 1.8], "lengths_angstrom": {"Si147–S237": [4.39, 4.55, 4.09, 4.36, 3.43, 2.2, 2.17], "S237–H239": [1.34, 1.34, 1.34, 1.33, 1.34, 2.02, 2.43]}}}, "rates": {"about": "Estimates as (kT/h) exp(−barrier/kT), with any zero-point term above, and with no entropy or tunnelling. They are for atoms that already lie as at that end, so the supply of a reactant isn't in them. A barrier under 0.15 eV has none, nor has a path with no top between its ends, or an end that is held or that lies over a dip. The isotope ratio is from the harmonic partition functions of the modes above. An error of 0.1 eV is a factor of 18 at 125 °C, and of 6 at 400 °C.", "forward at 125 °C": {"log10_per_second": {"HSE06": -7.6, "HISS": -8.6}, "spread_in_decades": 1.5}, "forward at 400 °C": {"log10_per_second": {"HSE06": 1.0, "HISS": 0.4}, "spread_in_decades": 0.9}}, "electrons_in_HSE06": {"gap of Si, eV": 1.13, "start": {"iao_charges": {"S237": -0.16, "H238": 0.11, "H239": 0.09, "Si147": 1.21}, "hirshfeld_spins": {"Si147": 0.67}, "localised orbitals over the valence edge of Si": [{"eV": -1.65, "spin": "up", "filling": 1.0, "largest_shares": {"S237": 0.28}}, {"eV": -0.99, "spin": "up", "filling": 1.0, "largest_shares": {"Si147": 0.53, "N132": 0.1, "O186": 0.08, "N140": 0.08}}, {"eV": 2.01, "spin": "down", "filling": 0.0, "largest_shares": {"Si147": 0.34, "O186": 0.05}}]}, "top": {"iao_charges": {"S237": -0.25, "H238": 0.12, "H239": -0.04, "Si147": 1.43}, "hirshfeld_spins": {"H239": 0.57, "S237": 0.14}, "localised orbitals over the valence edge of Si": [{"eV": -1.36, "spin": "down", "filling": 1.0, "largest_shares": {"S237": 0.18, "N139": 0.05}}, {"eV": -1.04, "spin": "up", "filling": 1.0, "largest_shares": {"H239": 0.2, "S237": 0.15, "Si147": 0.04, "N139": 0.04}}]}, "end": {"iao_charges": {"S237": -0.29, "H238": 0.12, "H239": 0.0, "Si147": 1.44}, "hirshfeld_spins": {"H239": 0.69}, "localised orbitals over the valence edge of Si": [{"eV": -2.05, "spin": "up", "filling": 1.0, "largest_shares": {"H239": 0.28, "S237": 0.13, "N140": 0.06}}, {"eV": -1.32, "spin": "up", "filling": 1.0, "largest_shares": {"S237": 0.21, "N139": 0.04}}]}}, "ends_in_HSE06": {"start": [{"atom": "S237", "bonds_angstrom": {"H238": 1.332, "H239": 1.335}, "bond_angles_degrees": [94.9]}, {"atom": "H238", "bonds_angstrom": {"S237": 1.332}}, {"atom": "H239", "bonds_angstrom": {"S237": 1.335}}, {"atom": "Si147", "bonds_angstrom": {"O186": 1.634, "N140": 1.74, "N132": 1.786}, "bond_angles_degrees": [88.4, 110.8, 124.9]}], "end": [{"atom": "S237", "bonds_angstrom": {"H238": 1.343, "Si147": 2.172}, "bond_angles_degrees": [92.3]}, {"atom": "H238", "bonds_angstrom": {"S237": 1.343}}, {"atom": "H239", "bonds_angstrom": {}}, {"atom": "Si147", "bonds_angstrom": {"O186": 1.624, "N140": 1.71, "N132": 1.791, "S237": 2.172}, "bond_angles_degrees": [87.1, 100.1, 102.9, 115.8, 124.4, 124.7]}]}, "near_atoms_in_HSE06_angstrom": {"start": {"H239": [0.94, 1.87, -0.03], "S237": [0.68, 0.9, 0.85], "H238": [1.15, -0.08, 0.08], "O194": [0.3, -1.09, 2.45], "Si169": [-1.06, -0.54, -2.29], "O223": [0.54, -0.25, -2.46], "O206": [-1.49, -1.81, -1.3], "N129": [-1.67, 1.08, -1.92], "O212": [-2.47, 1.48, 0.71], "O215": [2.62, 0.76, -1.33], "Si160": [1.56, 1.01, -2.51], "O190": [2.74, -1.6, 1.42], "Si155": [-1.93, 1.95, 2.19], "Si170": [1.83, -1.53, 2.76], "N139": [0.71, 2.51, -2.28], "O209": [-0.51, 2.7, 2.39], "H150": [3.31, -2.07, -1.06], "Si147": [1.57, 5.14, 0.11], "N140": [2.61, 3.94, -0.61], "Si183": [0.67, 3.7, 2.87], "Si163": [1.68, 3.92, -2.09], "O198": [1.98, 2.9, 3.42], "O186": [0.98, 4.6, 1.54], "N132": [0.65, 5.2, -1.42], "Si167": [4.29, 3.82, -0.78], "Si180": [-0.92, 5.69, -1.94]}, "top, those over 0.1 Å from the start": {"H239": [0.0, 0.0, 0.0], "S237": [0.43, 1.96, 0.23], "H238": [1.21, 1.68, 1.29], "O194": [0.32, -0.84, 2.4], "O190": [2.72, -1.49, 1.4], "Si170": [1.81, -1.42, 2.73], "N139": [0.71, 2.51, -2.51], "O209": [-0.57, 2.67, 2.68], "Si147": [1.12, 4.05, 0.12], "N140": [2.6, 3.82, -0.72], "Si183": [0.63, 3.68, 3.02], "Si163": [1.69, 3.91, -2.22], "O186": [1.0, 4.56, 1.65], "N132": [0.55, 4.97, -1.31], "Si180": [-0.96, 5.58, -1.91]}, "end, those over 0.1 Å from the start": {"H239": [-0.06, -0.38, 0.03], "S237": [0.46, 1.99, 0.25], "H238": [1.25, 1.74, 1.31], "O194": [0.32, -0.84, 2.4], "O190": [2.72, -1.49, 1.4], "Si170": [1.8, -1.42, 2.74], "N139": [0.71, 2.51, -2.51], "O209": [-0.58, 2.68, 2.69], "Si147": [1.12, 4.05, 0.12], "N140": [2.6, 3.84, -0.72], "Si183": [0.62, 3.69, 3.02], "Si163": [1.68, 3.92, -2.22], "O186": [0.99, 4.57, 1.65], "N132": [0.55, 4.97, -1.31], "Si180": [-0.96, 5.58, -1.91]}}, "run_times": ["r²SCAN relaxation in our DFT code (236 atoms): 60 s on 16 vCPUs (AMD EPYC).", "r²SCAN single point with a search for lower states in our DFT code, 2 runs (235 to 236 atoms): 93 to 466 s each on 16 vCPUs (AMD EPYC, Intel Xeon).", "sketches of the reaction's routes from a model of springs: 5 s on 2 vCPUs (AMD EPYC).", "searches for saddles and their ends with a learned potential, and not DFT (238 atoms): 59 s on one shared H100.", "r²SCAN single point in our DFT code, 8 runs (238 atoms): 53 to 294 s each on 16 vCPUs (AMD EPYC, Intel Xeon).", "r²SCAN relaxation of a reaction's end in our DFT code, 19 runs (235 to 238 atoms): 150 to 917 s each on 16 vCPUs (AMD EPYC, AMD EPYC 9755, Intel Xeon).", "search of the reaction's routes with the learned potential PET-MAD (238 atoms): 872 s on 16 vCPUs (AMD EPYC).", "r²SCAN elastic band in our DFT code, 2 runs (238 atoms): 4,084 to 5,329 s each on 16 vCPUs (AMD EPYC, Intel Xeon).", "r²SCAN single point with a search for lower states in our DFT code, 2 runs (238 atoms): 13 to 15 s each on one H100.", "HSE06 relaxation in our DFT code (236 atoms): 245 s on 16 vCPUs (AMD EPYC).", "HSE06 single point with a search for lower states in our DFT code, 2 runs (235 to 236 atoms): 29 to 50 s each on one H200.", "HSE06 relaxation of a reaction's end in our DFT code, 2 runs (238 atoms): 23 to 30 s each on one H100.", "HSE06 elastic band in our DFT code (238 atoms): 438 s on one H100.", "HSE06 single point with a search for lower states in our DFT code, 3 runs (238 atoms): 33 to 42 s each on one H100.", "HSE06 relaxation of a reaction's end in our DFT code (235 atoms): 21 s on one H200.", "HISS single point with a search for lower states in our DFT code, 3 runs (238 atoms): 45 to 47 s each on one H100.", "HISS single point with a search for lower states in our DFT code, 2 runs (235 to 236 atoms): 48 to 78 s each on one H200.", "RPBE single point with a search for lower states in our DFT code, 2 runs (238 atoms): 12 s each on one H100.", "RPBE single point with a search for lower states in our DFT code, 2 runs (235 to 236 atoms): 75 to 147 s each on 16 vCPUs (AMD EPYC).", "r²SCAN+rVV10 single point with a search for lower states in our DFT code, 2 runs (238 atoms): 13 to 14 s each on one H100.", "r²SCAN+rVV10 single point with a search for lower states in our DFT code, 2 runs (235 to 236 atoms): 316 to 338 s each on 16 vCPUs (Intel Xeon).", "LC-ωPBE single point with a search for lower states in our DFT code, 4 runs (236 to 238 atoms): 62 to 68 s each on one H100.", "LC-ωPBE single point with a search for lower states in our DFT code (235 atoms): 110 s on one H200.", "r²SCAN displacements of hydrogen in our DFT code, 2 runs (238 atoms): 226 to 486 s each on 16 vCPUs (AMD EPYC)."]}